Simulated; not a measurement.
{"formula": "VMnRhIr", "space_group": "Pmmm", "property": "magnetic ground state among collinear orders", "method": {"name": "r²SCAN", "program": "dft", "known_error": "On metals of V to Ni other than oxides and halides in our tests, it told rightly whether a magnet has a net moment or is an antiferromagnet in 82 of 96, made strong magnets' net moments 14% too large on average, and gave moments to 13 of 22 that have no magnetic order. Its competing phases and elements may have used any of our builds. Put on one zero, their energies agreed within 0.13 meV per atom in nine of ten, but about one magnetic run in fifty ended in another state."}, "notes": ["The moments are spins alone, and a site's is that within a sphere whose radius is about 0.4 of its atom's shortest bond.", "The values with spin–orbit coupling rest on a further run, with no atom moved and the spins started along c. All the others leave it out.", "Moments that are too large can reverse the polarisation's sign, as they do in iron.", "In our tests r²SCAN made most magnetic metals' net moments too large, a few by over half. A weak moment can be several times too large, and even a large one may not be real."], "caution": "Some of these results are doubtful; see the notes after them.", "structure": {"cell": {"a": 3.602, "b": 3.867, "c": 3.897}, "sites": [["V", "1a", 0, 0, 0], ["Mn", "1g", 0, 0.5, 0.5], ["Rh", "1d", 0.5, 0, 0.5], ["Ir", "1f", 0.5, 0.5, 0]], "relaxed_in": "r²SCAN", "starting_structure": "a calculated one from the Alexandria database"}, "values": {"magnetic_order": "ferrimagnetic", "kind_of_order_is_decided_in_this_method": true, "net_moment_μB_per_formula_unit": 2.13, "magnetisation_T": 0.46, "site_moments_μB": {"V": -1.19, "Mn": 3.34, "Ir": 0.05}, "spin_polarisation_at_fermi_level_percent": -31, "with_spin_orbit": {"sizes_of_spin_moments_μB": {"V": 1.18, "Mn": 3.33}, "net_spin_moment_μB_per_formula_unit": 2.13}, "without_it_on_the_same_k_points": {"sizes_of_spin_moments_μB": {"V": 1.19, "Mn": 3.34}, "net_spin_moment_μB_per_formula_unit": 2.13}, "list_of_orders": [{"order": "the ground state's order (spins opposed in all of the Mn–V pairs at 2.74 Å, none of the V–V pairs at 3.61 Å and none at 3.86 Å)", "energy_meV_per_magnetic_atom": 0}, {"order": "spins opposed in half of the Mn–V pairs at 2.74 Å, none of the V–V pairs at 3.61 Å and none at 3.86 Å (0.8 μB on V)", "energy_meV_per_magnetic_atom": 51}, {"order": "spins opposed in half of the Mn–V pairs at 2.74 Å, none of the V–V pairs at 3.61 Å and all at 3.86 Å (0.4 μB on V)", "energy_meV_per_magnetic_atom": 55}]}, "ground_state": {"method": "r²SCAN", "program": "dft", "energy_above_hull_meV_per_atom": 74}, "notes_on_the_results": {"notes": ["By their coarse meshes of k-points, the list's energies can be several meV off.", "The polarisation is averaged over about 0.1 eV, and is negative since it favours the minority spin.", "Spins are opposed in all of the Mn–V pairs at 2.75 Å and in none of the Mn–Mn pairs at 3.60 Å.", "This is the lowest state found from ten collinear starts. The list's distances and energies, per V or Mn atom, are from rougher runs with fewer k-points, on the structure relaxed from parallel spins. Some spins of a parallel start turned over by themselves, so there is no relaxed parallel state to compare with. The list leaves out further states, from +59 up."]}}